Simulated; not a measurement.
{"formula": "K2Hg2F7", "space_group": "Cmmm", "property": "band gap", "method": {"name": "HSE06, without phonons or spin–orbit coupling", "program": "The DFT code, with its own PAW data", "known_error": "We have no test on such magnets, and in our tests on 44 magnetic insulators of 3d metals HSE06 missed the measured gap by 0.7 eV on average."}, "notes": ["HSE06 with spin–orbit coupling isn't set up here for magnets.", "Spin–orbit coupling, which is left out, may change this gap.", "The remaining notes are on the crystal's structure and ground state.", "Without a U, r²SCAN can turn an insulating oxide or halide with moments into a metal.", "r²SCAN can give a metal moments that are too large, or that the real one lacks, and can choose the wrong order."], "caution": "The crystal's structure or ground state is in some doubt; see the notes after the results.", "structure": {"cell": {"a": 7.402, "b": 8.361, "c": 5.929}, "sites": [["K", "4g", 0.2623, 0, 0], ["Hg", "4j", 0, 0.2257, 0.5], ["F", "2c", 0.5, 0, 0.5], ["F", "4k", 0, 0, 0.2749], ["F", "8m", 0.25, 0.25, 0.2732]], "relaxed_in": "r²SCAN", "starting_structure": "a calculated one from the Alexandria database"}, "values": {"band_gap_eV": 0.24, "gap_type": null, "least_direct_gap_eV": null, "band_gap_with_spin_orbit_eV": null, "sizes_of_the_largest_moments_within_atomic_spheres_μB": {"F": 0.3, "Hg": 0.16}}, "ground_state": {"method": "r²SCAN", "program": "dft", "energy_above_hull_meV_per_atom": 82, "band_gap_eV": 0.0, "band_gap_with_spin_orbit_eV": 0.0, "magnetic_order": "ferromagnetic", "kind_of_order_is_decided_in_this_method": false}, "notes_on_the_results": {"notes": ["By itself the majority spin has a gap of 4.48 eV, and the minority spin one of 0.24.", "The band edges were sought over the whole zone, but the least direct gap wasn't.", "HSE06's state is the lowest that the DFT code found in a search among other orbitals, spin states and valences, in the ground state's cell and magnetic order.", "It lies 3.5 meV per atom below the state that HSE06 reaches without a search, which has no gap.", "Atoms of F whose moments are alike in size in r²SCAN, at about 0.13 μB, have from 0.08 to 0.30 μB in it.", "Its electrons have less symmetry than the structure, which wasn't relaxed in that state.", "A distortion would probably widen the gap.", "The search can miss a lower state, and doesn't try orders of the charges or orbitals that need a larger cell.", "The gap is from a k-mesh of 108 points, and changes by under 1% on one of 256.", "The remaining notes are on the crystal's structure and ground state.", "The magnetic order is undecided, since the lowest states are too close to rank with confidence."]}, "run_times": {"this_property": ["HSE06 single point (11 atoms, 108 k-points, spin-polarised): 87 s on 16 vCPUs (Intel Xeon).", "HSE06 search for a lower state of the electrons (11 atoms, 108 k-points, spin-polarised): 22 min on 16 vCPUs (Intel Xeon).", "HSE06 single point with a search for the band edges (11 atoms, 108 k-points, spin-polarised): 96 s on 16 vCPUs (Intel Xeon).", "HSE06 single point with a search for the band edges, on a denser k-mesh (11 atoms, 256 k-points, spin-polarised): 3.4 min on 16 vCPUs (Intel Xeon).", "Together these used 7.6 vCPU-hours."]}}